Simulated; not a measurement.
{"formula": "LiF", "space_group": "Fm-3m", "property": "the elastic constants, and the bulk, shear and Young's moduli", "method": {"name": "small strains, starting from the crystal as relaxed in PBE", "program": "our DFT code", "run_in": "PBE", "as_run": ["Our DFT code strained the relaxed crystal, in PBE."], "in_general": "The cell is strained slightly along each independent direction, its atoms are relaxed, and the elastic constants are read from the stresses, in the ground state's own method and magnetic order. The moduli are Hill's means for a dense polycrystal at 0 K. They say how a perfect crystal gives at first, and nothing of when it yields or breaks. Our DFT code, VASP or ABINIT gives the forces and stresses, and our own scripts fit the constants to them. Outside our DFT code they also relax the atoms, and they correct VASP's stress for its cutoff."}, "notes": ["Our DFT code strained the relaxed crystal, in PBE."], "structure": {"cell": {"a": 4.068}, "sites": [["Li", "4a", 0, 0, 0], ["F", "4b", 0.5, 0.5, 0.5]], "relaxed_in": "PBE", "starting_structure": "a measured one from the Crystallography Open Database"}, "values": {"bulk_modulus_in_GPa": 67, "shear_modulus_in_GPa": 46, "Young's_modulus_in_GPa": 113}, "notes_on_the_results": {"notes": ["Elastic constants in GPa (atoms relaxed under strains of about 1%): C₁₁ = 109, C₁₂ = 46.5, C₄₄ = 60.3.", "A polycrystal, by Hill's mean: bulk modulus 67.2 GPa, shear modulus 46.2 GPa, Young's modulus 113 GPa, Poisson's ratio 0.22."]}, "run_times": {"this_calculation": ["Our DFT code, PBE relaxation in a fixed cell for the elastic constants, 2 runs (2 atoms, 10×10×10 k-mesh, 1 step): 3 s each on 4 vCPUs (Intel Xeon)."]}}